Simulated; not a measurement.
{"formula": "Ti2TaNi2Al5", "space_group": "P4/mbm", "property": "optical response and colour of a metal", "method": {"name": "r²SCAN", "program": "dft", "known_error": "In our tests on 21 metals, its reflectance near 633 nm missed the measured one by 4 percentage points in the median, but by 19 to 28 in copper, TiN and AuAl₂, and in an earlier test by 38 in VN."}, "notes": ["The spectrum is that of independent particles, without local fields or spin–orbit coupling. The free electrons' damping isn't calculated, but taken as 0.1 eV. The transitions between bands are smeared by 0.1 eV, and their lifetimes, which would smooth peaks and dips, are left out.", "A reflectance is a flat surface's at normal incidence, and the colour is that of its mirror reflection in daylight. They and ε are means over polarisations. The film is free-standing and has that mean ε, and the sunlight is AM1.5G. The sphere is far smaller than the wavelength, and a value for a range is a mean over photon energy. The dip is the lowest clear local minimum from 390 to 750 nm, and its place is only rough.", "The lowest plasmon is taken as the first energy at which ε₁ rises through zero with an ε₂ under 2, or under 5 if that zero is sharp. The strongest peak of energy loss can lie far higher. Over 8 eV ε₁ often grazes zero, so the plasmon can be many eV wide, and another zero could have counted. Its energy hasn't been tested against measurement."], "structure": {"cell": {"a": 8.643, "c": 3.925}, "sites": [["Ti", "4g", 0.1768, 0.6768, 0], ["Ta", "2a", 0, 0, 0], ["Ni", "4g", 0.3806, 0.8806, 0], ["Al", "2c", 0, 0.5, 0.5], ["Al", "8j", 0.0701, 0.2099, 0.5]], "relaxed_in": "r²SCAN", "starting_structure": "a calculated one from the Alexandria database"}, "values": {"unscreened_plasma_energy_of_free_electrons_eV": 2.74, "polarisation_of_plasmon_and_onset": "none, as they are those of the mean ε", "lowest_plasmon_eV": 17.42, "interband_onset_eV": null, "reflectance_percent": {"450 nm": 43, "550 nm": 53, "633 nm": 57, "650 nm": 58}, "permittivity_at_633_nm": {"ε1": -1.9, "ε2": 21}, "dip_in_reflectance": {"wavelength_nm": 420, "reflectance_percent": 41}, "interband_ε2": {"0.5 eV": 70, "0.75 eV": 50, "1 eV": 43, "1.25 eV": 29, "1.5 eV": 23, "2 eV": 20, "3 eV": 12, "5 eV": 11}, "plasmonic_quality_−ε1/ε2_at_633_nm": 0.09, "colour_CIELAB": {"L*": 78, "a*": 0, "b*": 10, "C*": 10}, "sunlight_absorbed_by_an_opaque_piece_percent": 43, "daylight_through_a_10_nm_film_percent": 26, "width_of_hyperbolic_range_eV": 0.0, "absorption_of_a_small_sphere_in_water_um2_per_um3": {"400 to 700 nm": 16, "700 to 1350 nm": 5.1}, "mean_interband_ε2_from_800_to_2500_nm": 41}, "ground_state": {"method": "r²SCAN", "program": "dft", "energy_above_hull_meV_per_atom": 104, "magnetic_order": "none"}, "notes_on_the_results": {"notes": ["The free electrons' plasma energy is 2.74 eV (2.7 across c and 2.8 along c). The mean ε₁ first rises through zero at 0.80 eV, but with an ε₂ of 52 that is too damped to count as a plasmon. The lowest zero that is sharp, or has little loss, is the plasmon at 17.42 eV.", "Up to 8 eV, the mean ε₂ of the transitions between bands has a local peak of 15 at 3.5 eV. It is already over 1 at 0.3 eV, the lowest energy that is looked at, so no onset is given. A clear window, in which it stays under 1 just above the plasmon, is looked for only where the plasmon lies under 5 eV.", "At 633 nm, by axis, ε is −4.3 + 19i across c and 2.9 + 26i along c.", "The absorption of a small sphere of it in water has no strong, clear peak between 0.5 and 5 eV, but rises to 47 μm² per μm³ by 5 eV. The sphere's plasmon needs ε₁ near −3.5 and a small ε₂.", "From 1.64 eV to 2.08 eV, ε₁ is negative for one polarisation and positive for another, and that is the widest of several such stretches. But to count as hyperbolic it has to be larger in size than ε₂ in both, and no such range is 0.05 eV wide. Within that stretch it comes nearest at 1.85 eV, where ε is −4.5 + 22i across c and 5.0 + 26i along c."]}, "run_times": {"this_property": ["r²SCAN single point with independent-particle optics (20 atoms, 275 k-points, 230 bands, k·p interpolation between the k-points): 4.5 min on 4 vCPUs (Intel Xeon)."]}}